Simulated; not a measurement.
{"formula": "Ba2ZrO4", "space_group": "I4/mmm", "property": "effective masses", "method": {"name": "r²SCAN without spin–orbit coupling or phonons, as the bare bands' conductivity masses, averaged over each edge's carriers at 300 K", "program": "The DFT code and BoltzTraP2 26.3.1", "known_error": "In our tests against HSE06 with spin–orbit coupling, r²SCAN's mean masses were 8% off for the electrons of 12 semiconductors and 13% off for the holes of nine, which were mostly too light."}, "notes": ["A carrier's mass is the harmonic mean over directions.", "The distance to the next band is the least at one k-point, among the states within 0.1 eV of the edge.", "Values are capped at 50 mₑ. A heavier mass is only rough, and the interpolation's noise can make it far too light.", "Coordinates of k are in the reciprocal axes of the conventional cell.", "The remaining notes are on the crystal's structure and ground state.", "The gap in r²SCAN is typically 20 to 30% too narrow, by our tests."], "structure": {"cell": {"a": 4.196, "c": 13.475}, "sites": [["Ba", "4e", 0, 0, 0.3526], ["Zr", "2a", 0, 0, 0], ["O", "4c", 0, 0.5, 0], ["O", "4e", 0, 0, 0.1572]], "relaxed_in": "r²SCAN", "starting_structure": "a calculated one from the Materials Project"}, "values": {"electron_mass_mₑ": 0.57, "electron_masses_by_direction_mₑ": {"in the ab plane": 0.38, "along c": "over 50"}, "electron_density_of_states_mass_mₑ": 1.4, "effective_density_of_conduction_states_at_300_K_per_cm3": 4.2e+19, "conduction_bottom_at": "Γ", "distance_to_the_next_conduction_band_eV": 0.25, "hole_mass_mₑ": 2.0, "hole_masses_by_direction_mₑ": {"in the ab plane": 3.9, "along c": 0.99}, "hole_density_of_states_mass_mₑ": 5.5, "effective_density_of_valence_states_at_300_K_per_cm3": 3.2e+20, "valence_top_at": "near k = (0.29, 0, 0)", "distance_to_the_next_valence_band_eV": 0.27}, "ground_state": {"method": "r²SCAN", "program": "dft", "energy_above_hull_meV_per_atom": 0, "magnetic_order": "none"}, "notes_on_the_results": {"notes": ["Electrons, whose edge lies at Γ: 0.38 mₑ in the ab plane and 82 along c, with a harmonic mean of 0.57. Their density-of-states mass, with all bands and valleys, is 1.42 mₑ. At the edge's own wavevector, the next band lies 0.71 eV higher. Among the states within 0.1 eV of the edge, that vertical distance falls to about 0.25 eV."]}, "run_times": {"this_property": ["r²SCAN single point with band energies, 5 runs (7 atoms, 72 k-points): from 2 s (bands at 1 k-point) to 8 s (bands at 254 k-points) on 4 vCPUs (AMD EPYC), summing to 25 s.", "r²SCAN single point with band energies, 2 runs (7 atoms, 72 k-points, bands at 320 k-points): 7 s each on 16 vCPUs (AMD EPYC).", "BoltzTraP2, band interpolation and Boltzmann transport (7 atoms, 8 bands, 674 irreducible k-points): 29 s on 4 vCPUs (AMD EPYC).", "Together these used 7.3 vCPU-minutes."]}}